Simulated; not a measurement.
{"formula": "Ti2Pd8As", "space_group": "Immm", "property": "plasma frequency and Fermi velocity", "method": {"name": "r²SCAN", "program": "The DFT code and BoltzTraP2 26.3.1", "known_error": "In our tests on 28 metals, its plasma frequencies missed the measured ones by 13% in the median and were mostly too high, most of all in the magnets Fe and FeSn, at 1.7 and 2.6 times the measured."}, "notes": ["BoltzTraP2 interpolated the bands from 1513 irreducible k-points. The sums over the Fermi surface are at 300 K, without spin–orbit coupling. The plasma frequency is Drude's, unscreened. All electrons are taken to have one mean free path λ, which isn't calculated. Correlations that make electrons heavier are left out."], "values": {"plasma_frequency_eV": 2.82, "rms_fermi_velocity_1e5_m_per_s": 3.73, "resistivity_times_mean_free_path_1e-16_ohm_m2": 25.5, "lowest_plasma_frequency_eV": 1.74, "highest_plasma_frequency_eV": 3.53, "resistivity_times_mean_free_path_along_best_axis_1e-16_ohm_m2": 15.9, "resistivity_times_mean_free_path_along_worst_axis_1e-16_ohm_m2": 63.6}, "structure": {"cell": {"a": 4.479, "b": 5.612, "c": 13.472}, "sites": [["Ti", "4i", 0, 0, 0.1906], ["Pd", "4g", 0, 0.246, 0], ["Pd", "4j", 0.5, 0, 0.3111], ["Pd", "8l", 0, 0.2617, 0.3623], ["As", "2c", 0.5, 0.5, 0]], "relaxed_in": "r²SCAN", "starting_structure": "a calculated one from the Alexandria database"}, "ground_state": {"method": "r²SCAN", "program": "dft", "energy_above_hull_meV_per_atom": 61, "magnetic_order": "none"}, "notes_on_the_results": {"notes": ["The plasma frequency is 3.53 eV along a, 2.88 along b and 1.74 along c, with a root mean square of 2.82. On their own k-mesh, these sums have 0.34 states per eV and atom at the Fermi level.", "The resistivity times λ is 15.9 × 10⁻¹⁶ Ω m² along a, 25.6 along b and 63.6 along c, with a harmonic mean of 25.5."]}, "run_times": {"this_property": ["r²SCAN single point with band energies, 8 runs (11 atoms, 240 k-points): from 5 s (bands at 93 k-points) to 54 s (bands at 757 k-points) on 16 vCPUs, summing to 3.0 min.", "BoltzTraP2, band interpolation and Boltzmann transport, 4 runs (11 atoms, 4 bands): from 5 s (93 irreducible k-points) to 21 s (1,513 irreducible k-points) on 4 vCPUs (AMD EPYC), summing to 42 s.", "Together these used 51 vCPU-minutes."]}}